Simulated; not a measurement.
{"formula": "CaCuO2", "space_group": "Cmmm", "property": "dielectric response", "method": {"name": "PBEsol+U (U = 7 eV on Cu) perturbation theory, at 0 K", "program": "dft", "known_error": "In our tests of PBEsol on magnetic insulators, nearly all with a U, the electronic permittivity was typically 17% above the measured one (17 crystals, whose mean errors ran from 5 to 40%), and the static one typically 15% off, mostly too high, and at worst by about 43% (19, many measured at room temperature)."}, "notes": ["HSE06, or a U, can also open a gap in a crystal that is really a metal, and an insulator's response then doesn't apply to it.", "The remaining notes are on the crystal's structure and ground state.", "Without a U, r²SCAN can turn an insulating oxide or halide with moments into a metal.", "r²SCAN can give a metal moments that are too large, or that the real one lacks, and can choose the wrong order."], "caution": "Some of these results are doubtful; see the notes after them.", "structure": {"cell": {"a": 6.677, "b": 9.257, "c": 3.106}, "sites": [["Ca", "4e", 0.25, 0.25, 0], ["Cu", "2c", 0.5, 0, 0.5], ["Cu", "2d", 0, 0, 0.5], ["O", "4g", 0.1856, 0, 0], ["O", "4j", 0, 0.2992, 0.5]], "relaxed_in": "r²SCAN", "starting_structure": "a calculated one from the Materials Project"}, "values": {"static_permittivity": null, "electronic_permittivity": null, "ionic_permittivity": null, "refractive_index": null, "principal_refractive_indices": null, "birefringence": null, "reflectance_below_the_gap": null, "electronic_polarisability_Å3_per_formula_unit": null, "static_permittivity_tensor": null, "electronic_permittivity_tensor": null, "born_charges_e": null, "infrared_active_frequencies_cm-1": null, "permittivity_that_each_adds": null, "other_optical_frequencies_cm-1": null, "highest_polar_longitudinal_frequency_cm-1": null}, "ground_state": {"method": "r²SCAN", "program": "dft", "energy_above_hull_meV_per_atom": 102, "magnetic_order": "antiferromagnetic"}, "notes_on_the_results": {"notes": ["No permittivity is given. In r²SCAN the gap is under 0.3 eV, so the crystal was relaxed again in PBEsol+U, with a U of 7 eV on Cu. These results are for that crystal, and the structure that is given is the one from which it began. The new cell is 1.4% smaller. In PBEsol+U the crystal has no gap, so it screens a steady field completely.", "The crystal has no gap in r²SCAN, and a separate run found one of 0.93 eV in HSE06.", "The remaining notes are on the crystal's structure and ground state.", "Another structure of this formula, one from the Materials Project in space group P4/mmm, lies 94 meV per atom below the crystal."]}, "run_times": {"this_property": ["PBEsol+U single point, 4 runs (16 atoms, spin-polarised): from 7 s (24 k-points, light settings) to 13 s (48 k-points) on 4 vCPUs (Intel Xeon), summing to 40 s.", "PBEsol+U single point (16 atoms, 468 k-points, spin-polarised): 16 s on 16 vCPUs (Intel Xeon).", "PBEsol+U search for the lowest filling of the orbitals, 2 runs (16 atoms, 20 k-points, spin-polarised, light settings): 11 s to 1.7 min each on 4 vCPUs (Intel Xeon).", "PBEsol+U relaxation (16 atoms, 192 k-points, spin-polarised, 6 steps): 23 s on 16 vCPUs (Intel Xeon).", "PBEsol+U single point with band energies, 4 runs (16 atoms, 468 k-points, spin-polarised): from 18 s (bands at 21 k-points) to 49 s (bands at 681 k-points) on 16 vCPUs (Intel Xeon), summing to 2.4 min.", "Together these used 59 vCPU-minutes."]}}